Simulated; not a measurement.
{"formula": "Y5Rh4Cu", "space_group": "P4/mmm", "property": "electric field gradients and quadrupole couplings", "method": {"name": "r²SCAN", "program": "dft", "known_error": "In our tests on 74 crystals, 83 quadrupole couplings of various elements lay typically 10% from the measured ones, and within 25% four times in five, though small ones can be far off."}, "notes": ["The gradients are for atoms at rest. Vzz is the tensor's principal value of largest size. A coupling is the size of eQVzz/h, for the isotope's tabulated quadrupole moment Q (Stone, IAEA, INDC(NDS)-0833, 2021). A site's number counts its element's sites in the structure's order."], "values": {"sites": {"Y1": {"Vzz_1e21_V_per_m2": -1.23, "asymmetry": 0.0}, "Y2": {"Vzz_1e21_V_per_m2": -1.24, "asymmetry": 0.0}, "Y3": {"Vzz_1e21_V_per_m2": -2.21, "asymmetry": 0.0}, "Rh1": {"Vzz_1e21_V_per_m2": 0.79, "asymmetry": 0.0}, "Rh2": {"Vzz_1e21_V_per_m2": null}, "Cu": {"Vzz_1e21_V_per_m2": 0.7, "asymmetry": 0.0, "Vzz_axis": "along c", "isotope": "63Cu", "quadrupole_coupling_size_MHz": 3.74, "highest_NQR_line_MHz": 1.87}}}, "structure": {"cell": {"a": 3.402, "c": 17.402}, "sites": [["Y", "1a", 0, 0, 0], ["Y", "2g", 0, 0, 0.1984], ["Y", "2g", 0, 0, 0.3961], ["Rh", "2h", 0.5, 0.5, 0.0992], ["Rh", "2h", 0.5, 0.5, 0.2982], ["Cu", "1d", 0.5, 0.5, 0.5]], "relaxed_in": "r²SCAN", "starting_structure": "a calculated one from the Alexandria database"}, "ground_state": {"method": "r²SCAN", "program": "dft", "energy_above_hull_meV_per_atom": 12, "magnetic_order": "none"}, "notes_on_the_results": {"notes": ["In 10²¹ V/m², Vzz comes out as +0.44 (asymmetry 0.00) at Rh2. That isn't given as a value, since it changes much with the k-points.", "By Löwdin's projections, Cu's d orbitals hold 9.72 electrons, and dxy + dx²−y² − (dxz + dyz)/2 − dz² is −0.02, with z along the axis of Vzz. These counts move charge from anions to cations, so they compare only between sites with like neighbours, and to about 0.03 electron. A positive imbalance makes Vzz more positive, but uneven p orbitals, which aren't counted, often outweigh it.", "At Y1, Y2, Y3 and Rh1, a coarser mesh of k-points may change the gradient by up to a quarter, or by 0.04 × 10²¹ V/m² where it is small."]}, "run_times": {"this_property": ["r²SCAN single point with electric field gradients, 2 runs (10 atoms): 14 s (1,014 k-points) and 22 s (1,944 k-points) on 16 vCPUs (AMD EPYC).", "r²SCAN single point (10 atoms, 400 k-points): 37 s on 4 vCPUs (AMD EPYC).", "Together these used 12 vCPU-minutes."]}}